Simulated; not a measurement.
{"formula": "(NH3OH)2SiF6·2H2O", "space_group": "C2/c", "property": "effective masses", "method": {"name": "r²SCAN+rVV10 without spin–orbit coupling or phonons, as the bare bands' conductivity masses, averaged over each edge's carriers at 300 K", "program": "The DFT code and BoltzTraP2 26.3.1"}, "notes": ["A carrier's mass is the harmonic mean over directions.", "The distance to the next band is the least at one k-point, among the states within 0.1 eV of the edge.", "Values are capped at 50 mₑ. A heavier mass is only rough, and the interpolation's noise can make it far too light.", "Coordinates of k are in the reciprocal axes of the conventional cell.", "The remaining notes are on the crystal's structure and ground state.", "In a crystal of molecules, the gap in r²SCAN+rVV10 was typically 35 to 45% narrower than by G₀W₀ in our tests."], "caution": "Some of these results are doubtful; see the notes after them.", "values": {"electron_mass_mₑ": 1.1, "electron_masses_by_direction_mₑ": {"at 2° from the normal to the ab plane": 0.7, "along b": 0.92, "at 2° from a": 4.0}, "electron_density_of_states_mass_mₑ": 1.4, "effective_density_of_conduction_states_at_300_K_per_cm3": 4e+19, "conduction_bottom_at": "Γ", "distance_to_the_next_conduction_band_eV": 0.32, "hole_mass_mₑ": 17, "hole_masses_by_direction_mₑ": {"along b": 9.7, "at 9° from c": 18, "at 9° from the normal to the bc plane": "over 50"}, "hole_density_of_states_mass_mₑ": 20, "effective_density_of_valence_states_at_300_K_per_cm3": 2.2e+21, "valence_top_at": "zone-boundary point k = (1, 0, 0)", "distance_to_the_next_valence_band_eV": 0.0}, "structure": {"cell": {"a": 13.166, "b": 7.239, "c": 10.266, "beta": 128.81}, "sites": [["N", "8f", 0.2437, 0.0787, 0.1999], ["H", "8f", 0.0608, 0.2784, 0.4192], ["H", "8f", 0.0583, 0.4968, 0.421], ["H", "8f", 0.1441, 0.0657, 0.1248], ["H", "8f", 0.1801, 0.4115, 0.3685], ["H", "8f", 0.2179, 0.389, 0.6783], ["H", "8f", 0.231, 0.3191, 0.845], ["Si", "4e", 0, 0.8856, 0.25], ["O", "8f", 0.1148, 0.389, 0.458], ["O", "8f", 0.2004, 0.4081, 0.2891], ["F", "8f", 0.0054, 0.0526, 0.3713], ["F", "8f", 0.0043, 0.2778, 0.8718], ["F", "8f", 0.1643, 0.1152, 0.874]], "relaxed_in": "r²SCAN+rVV10", "starting_structure": "a measured one from the Crystallography Open Database"}, "ground_state": {"method": "r²SCAN+rVV10", "program": "dft", "energy_above_hull_meV_per_atom": 135, "magnetic_order": "none"}, "notes_on_the_results": {"notes": ["The valence band comes within 0.02 eV of its top at Γ too.", "Holes, whose edge lies at the zone-boundary point k = (1, 0, 0): 9.70 mₑ along b, 17.7 at 9° from c and 83 at 9° from the normal to the bc plane, with a harmonic mean of 17.5. Their band comes within 0.02 eV of that edge at Γ, where the gap counts as direct. Their density-of-states mass, with all bands and valleys, is 19.8 mₑ. At the edge's own wavevector, the next band lies 0.08 eV lower. Among the states within 0.1 eV of the edge, that vertical distance falls to zero.", "The remaining notes are on the crystal's structure and ground state.", "Its volume ends 6% smaller than in the measured structure from which it began. The calculation leaves out thermal and zero-point expansion."], "on_the_method": {"known_error": "We have no test on crystals of molecules or on bands as narrow as its holes', whose masses depend strongly on the functional, and whose real carriers often hop as small polarons."}}, "run_times": {"this_property": ["r²SCAN+rVV10 single point with band energies, 6 runs (50 atoms, 36 k-points): from 8 s (bands at 1 k-point) to 40 s (bands at 251 k-points) on 16 vCPUs, summing to 2.3 min.", "BoltzTraP2, band interpolation and Boltzmann transport (50 atoms, 7 bands, 546 irreducible k-points): 5 s on 4 vCPUs (AMD EPYC).", "Together these used 37 vCPU-minutes."]}}